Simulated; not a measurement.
{"formula": "HfMo4", "space_group": "C2/m", "property": "optical response and colour of a metal", "method": {"name": "r²SCAN", "program": "dft", "known_error": "In our tests on 21 metals, its reflectance near 633 nm missed the measured one by 4 percentage points in the median, but by 19 to 28 in copper, TiN and AuAl₂, and in an earlier test by 38 in VN."}, "notes": ["The spectrum is that of independent particles, without local fields or spin–orbit coupling. The free electrons' damping isn't calculated, but taken as 0.1 eV. The transitions between bands are smeared by 0.1 eV, and their lifetimes, which would smooth peaks and dips, are left out.", "A reflectance is a flat surface's at normal incidence, and the colour is that of its mirror reflection in daylight. They and ε are means over polarisations. The film is free-standing and has that mean ε, and the sunlight is AM1.5G. The sphere is far smaller than the wavelength, and a value for a range is a mean over photon energy.", "The lowest plasmon is taken as the first energy at which ε₁ rises through zero with an ε₂ under 2, or under 5 if that zero is sharp. The strongest peak of energy loss can lie far higher. Over 8 eV ε₁ often grazes zero, so the plasmon can be many eV wide, and another zero could have counted. Its energy hasn't been tested against measurement."], "values": {"unscreened_plasma_energy_of_free_electrons_eV": 6.36, "least_unscreened_plasma_energy_over_polarisations_eV": 5.66, "polarisation_of_plasmon_and_onset": "in the direction in which the crystal conducts best", "lowest_plasmon_eV": 10.87, "interband_onset_eV": null, "reflectance_percent": {"450 nm": 59, "550 nm": 60, "633 nm": 61, "650 nm": 62}, "permittivity_at_633_nm": {"ε1": -3.4, "ε2": 28}, "interband_ε2": {"0.5 eV": 101, "0.75 eV": 58, "1 eV": 47, "1.25 eV": 44, "1.5 eV": 34, "2 eV": 28, "3 eV": 22, "5 eV": 15}, "plasmonic_quality_−ε1/ε2_at_633_nm": 0.12, "colour_CIELAB": {"L*": 82, "a*": 0, "b*": 1, "C*": 1}, "sunlight_absorbed_by_an_opaque_piece_percent": 33, "daylight_through_a_10_nm_film_percent": 15, "width_of_hyperbolic_range_eV": 0.0, "absorption_of_a_small_sphere_in_water_um2_per_um3": {"400 to 700 nm": 10, "700 to 1350 nm": 3.5}, "mean_interband_ε2_from_800_to_2500_nm": 52}, "structure": {"cell": {"a": 13.088, "b": 4.462, "c": 2.861, "beta": 97.99}, "sites": [["Hf", "2a", 0, 0, 0], ["Mo", "4i", 0.2019, 0, 0.7894], ["Mo", "4i", 0.3942, 0, 0.5809]], "relaxed_in": "r²SCAN", "starting_structure": "a calculated one from the Alexandria database"}, "ground_state": {"method": "r²SCAN", "program": "dft", "energy_above_hull_meV_per_atom": 95, "magnetic_order": "none"}, "notes_on_the_results": {"notes": ["The free electrons' plasma energy is 6.36 eV (7.3 at 13° from c, 6.0 at 21° from a and 5.7 along b). The plasmon is given for light polarised in the direction in which the crystal conducts best. With the transitions between bands, the lowest plasmon lies at 10.87 eV, where that polarisation's ε₁ rises through zero and ε₂, with the free electrons' part, is 1.0.", "For light polarised in the direction in which the crystal conducts best, the ε₂ of the transitions between bands is already over 1 at 0.3 eV, the lowest energy that is looked at, so no onset is given. A clear window, in which it stays under 1 just above the plasmon, is looked for only where the plasmon lies under 5 eV.", "At 633 nm, depending on the polarisation, the reflectance runs from 58 to 64%, a contrast of 6 points.", "The absorption of a small sphere of it in water has no strong, clear peak between 0.5 and 5 eV, but rises to 33 μm² per μm³ by 5 eV. The sphere's plasmon needs ε₁ near −3.5 and a small ε₂.", "From 1.96 eV to 2.30 eV, ε₁ is negative for one polarisation and positive for another. But to count as hyperbolic it has to be larger in size than ε₂ in both, and no such range is 0.05 eV wide. Within that stretch it comes nearest at 2.16 eV, where ε is −4.6 + 29i at 8° from a and 1.0 + 27i nearly perpendicular to the ab plane."]}, "run_times": {"this_property": ["r²SCAN single point with independent-particle optics (5 atoms, 780 k-points, 390-point k-mesh for the optics, 93 bands, k·p interpolation between the k-points): 1.9 min on 4 vCPUs (Intel Xeon)."]}}